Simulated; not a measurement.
{"formula": "Sr3Si2As4", "space_group": "C2/c", "property": "self-trapping of a carrier as a small polaron", "of": {"carrier": "electron"}, "method": {"name": "r²SCAN+rVV10 supercell at one k-point, searched from several distortions in PBEsol, with the carrier's self-interaction avoided by taking its energy from an orbital of the distorted, neutral cell and its forces from a run with a twentieth of it", "program": "VASP 6.6.1, with our DFT code for the permittivities", "known_error": "In 34 cases in oxides and halides, of which only three were free holes, it agreed with measurement on whether a carrier traps itself."}, "notes": ["A starting distortion around a single atom was calculated for Si and Sr, and for no other element. A lower state may have been missed, since the starting structures covered two of the three sites of Sr.", "Only a few of the crystal's bonds and sites were distorted, so a trap elsewhere isn't ruled out.", "The remaining notes are on the crystal's structure and ground state.", "The gap in r²SCAN+rVV10 is typically 20 to 30% too narrow, by our tests."], "values": {"trapping_energy_eV": 0.0}, "structure": {"cell": {"a": 9.197, "b": 16.824, "c": 7.373, "beta": 122.49}, "sites": [["Sr", "4e", 0, 0.0582, 0.25], ["Sr", "4e", 0, 0.5655, 0.25], ["Sr", "4e", 0, 0.8136, 0.25], ["Si", "8f", 0.1514, 0.3209, 0.3441], ["As", "8f", 0.245, 0.4334, 0.2523], ["As", "8f", 0.2467, 0.1968, 0.2816]], "relaxed_in": "r²SCAN+rVV10", "starting_structure": "a measured one from the Crystallography Open Database"}, "ground_state": {"method": "r²SCAN+rVV10", "program": "our DFT code", "energy_above_hull_meV_per_atom": 0, "magnetic_order": "none"}, "notes_on_the_results": {"notes": ["The supercell has 54 atoms, and its images lie 10.5 Å apart. In that cell, at one mean-value k-point, away from Γ, VASP relaxed four starting distortions with PBEsol, in which none bound the electron, and then the likeliest of them with r²SCAN+rVV10. In r²SCAN+rVV10, at that k-point, the undistorted cell's lowest empty orbital is 43% on Sr, 35% on As and 22% on Si, counting only what lies within spheres about the atoms, which would miss much of it if it is s-like.", "No self-trapped electron was found. From the likeliest starting structure it spread too far to count as localised in both functionals, even when the forces that it exerts on the atoms were artificially increased. So the trapping energy is given as 0. A large polaron, wider than the cell, isn't ruled out."]}, "run_times": {"this_property": ["Our DFT code, r²SCAN single point (18 atoms, 3×3×3 k-mesh): 10 s on 4 vCPUs (AMD EPYC).", "Our DFT code, r²SCAN single point (18 atoms, 90 k-points): 10 s on 16 vCPUs (AMD EPYC).", "Our DFT code, r²SCAN single point with band energies (18 atoms, 3×3×3 k-mesh, bands at 66 k-points): 15 s on 16 vCPUs (AMD EPYC).", "Our DFT code, r²SCAN single point with band energies (18 atoms, 3×3×3 k-mesh, bands at 5 k-points): 11 s on 4 vCPUs (AMD EPYC).", "Our DFT code, r²SCAN DFPT Γ-point phonons, permittivity and Born charges with their ground state (18 atoms, 48 k-points, further k-points of its own for the field's response): 3.0 min on 16 vCPUs (AMD EPYC)."]}}